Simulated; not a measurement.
{"formula": "Rh3Pt", "space_group": "C2/m", "property": "orbital make-up of the electronic states", "method": {"name": "r²SCAN, with Löwdin's projections of the states", "program": "our DFT code", "known_error": "In our tests on 61 crystals, our DFT code and VASP agreed within 0.05 eV on a centre and 1 point on a share nine times in ten, but another choice of orbitals often changes a share by 10 to 60% of itself, and typically moves a centre by 0.1 eV, or by 0.3 for an early metal's d and 0.7 for a metal's p."}, "notes": ["Our DFT code projects the states on free atoms' orbitals, made orthogonal by Löwdin's method, and our own script averages over energy, so counts and shares are approximate.", "A shell's centre is the mean energy of the middle 80% of its filled states, over all its element's atoms, and its marks are the means around their 10% and 90% points. Its count includes its share of the bonds, so a formally empty shell has one too.", "Energies are from the Fermi level, and states are counted down to −12 eV. A shell may have gaps between its marks, so its centre is a mean and needn't be a level. Weight in a distant band can pull a mark far out, and the centre too.", "Densities of states are of both spins, and are converged to about 5%, except beside narrow peaks and in dips. Those at the Fermi level are averaged over about 0.1 eV, so beside a steep edge they take in its tail.", "The rest of the states lies in shells that aren't named, such as most elements' outer s, or in no orbital, as between the atoms. Most metals' empty p shells aren't projected on, so their neighbours' counts and shares take in part of that weight.", "These states are calculated without spin–orbit coupling, which would split Pt 5d."], "caution": "The crystal's structure or ground state is in some doubt; see the notes after the results.", "structure": {"cell": {"a": 8.996, "b": 2.711, "c": 4.7, "beta": 100.03}, "sites": [["Rh", "2a", 0, 0, 0], ["Rh", "4i", 0.2524, 0, 0.7546], ["Pt", "2d", 0, 0.5, 0.5]], "relaxed_in": "r²SCAN", "starting_structure": "a calculated one from the Alexandria database"}, "values": {"filled_shells": {"Rh 4d": {"electrons_per_atom": 8.1, "centre_eV": -3.02, "lower_mark_eV": -5.7, "upper_mark_eV": -0.7}, "Pt 5d": {"electrons_per_atom": 8.8, "centre_eV": -4.02, "lower_mark_eV": -6.1, "upper_mark_eV": -1.1}}, "states_at_the_fermi_level_per_eV_per_atom": 1.4, "mean_states_per_eV_per_atom_in_ranges_from_the_fermi_level": {"−1.5 to 0 eV": 1.25, "−0.3 to 0 eV": 1.22, "0 to 0.3 eV": 1.69, "0 to 1.5 eV": 0.95}, "shares_at_the_fermi_level_percent": {"Rh 4d": 77, "Pt 5d": 19, "the rest": 4}, "states_at_the_fermi_level_per_eV_per_atom_of_its_element": {"Rh 4d": 1.44, "Pt 5d": 1.04}}, "ground_state": {"method": "r²SCAN", "program": "our DFT code", "energy_above_hull_meV_per_atom": 8, "magnetic_order": "none"}, "notes_on_the_results": {"notes": ["Within 1.5 eV of the Fermi level the density of states, per eV and atom and averaged over about 0.1 eV, is highest (1.97) at +0.30 eV. Within 1.5 eV of the Fermi level it is lowest (0.23) at +1.45 eV.", "The remaining notes are on the crystal's structure and ground state.", "The crystal lies 8 meV per atom above another structure of this formula, one from the Materials Project in space group I4/mmm."]}, "run_times": {"this_property": ["Our DFT code, r²SCAN single point with density of states (4 atoms, 1,568 k-points, 8,750-point k-mesh for the density of states): 36 s on 16 vCPUs (Intel Xeon)."]}}